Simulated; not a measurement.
{"formula": "Rb3Pm2TmTe6", "space_group": "C2/m", "property": "band gap", "method": {"name": "HSE06, without phonons or spin–orbit coupling", "program": "our DFT code", "known_error": "In our tests on six semiconductors with 4f electrons in the core, HSE06's gap was narrower than the measured one, mostly an edge of absorption, by 0.35 eV on average and by up to 0.6."}, "notes": ["Spin–orbit coupling, which is left out, may narrow this gap.", "In our tests on 257 tellurides, it took 0.2 eV off the gap in the median, and up to 0.6.", "HSE06's band edges were sought on its k-mesh, at points where the ground state's bands lie at or near their edges, and where its own levels pointed to a narrower gap. So a place that symmetry doesn't fix is usually taken from those bands, and is only rough.", "Real 4f levels can lie within the gap, and absorb light below it.", "The gap with spin–orbit coupling isn't calculated, since our PAW files with 4f electrons in the core are only scalar-relativistic.", "Coordinates of k are in the reciprocal axes of the conventional cell.", "The remaining notes are on the crystal's structure and ground state.", "Pm and Tm are calculated as trivalent, with their 4f electrons held in the core, so those moments and levels are left out. Their PAW files are pslibrary's, regenerated with an added f projector that was set by agreement with VASP.", "Tm's empty 4f level may really lie below the conduction band, and narrow the gap."], "values": {"band_gap_eV": 1.92, "gap_type": "indirect", "valence_top_at": "Γ", "conduction_bottom_at": "zone-boundary point k = (0, 1, 0)", "least_direct_gap_eV": 2.53, "least_direct_gap_at": "near k = (0, 0.89, 0)", "band_gap_with_spin_orbit_eV": null}, "structure": {"cell": {"a": 7.848, "b": 13.594, "c": 8.836, "beta": 107.23}, "sites": [["Rb", "2a", 0, 0, 0], ["Rb", "4g", 0, 0.3302, 0], ["Pm", "4h", 0, 0.1662, 0.5], ["Tm", "2d", 0, 0.5, 0.5], ["Te", "4i", 0.2442, 0, 0.705], ["Te", "8j", 0.23, 0.3378, 0.7036]], "relaxed_in": "r²SCAN+rVV10", "starting_structure": "a calculated one from the Alexandria database"}, "ground_state": {"method": "r²SCAN+rVV10", "program": "our DFT code", "energy_above_hull_meV_per_atom": 2, "band_gap_eV": 1.55, "magnetic_order_without_4f_moments": "none"}, "run_times": {"this_property": ["Our DFT code, HSE06 single point with band energies (12 atoms, 3×3×3 k-mesh, bands at 9 k-points): 5.9 min on 16 vCPUs (Intel Xeon)."]}}